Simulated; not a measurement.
{"formula": "Tm", "space_group": "P6_3/mmc", "property": "sound speeds, the Debye temperature, and rough estimates of the thermal conductivity", "method": {"name": "Christoffel's equation for sound, starting from the crystal as relaxed in rVV10", "program": "VASP 6.6.1", "run_in": "rVV10", "by_quantity": ["Debye temperature, longitudinal speed of sound, transverse speed of sound: rVV10, from the elastic constants"], "in_general": "The elastic constants, from strained cells in the ground state's own method, give the speeds and the Debye temperature. Cahill's model gives the conductivity of a glass, and Slack's formula a rough one for the crystal, with no scattering calculated and the anharmonicity guessed from Poisson's ratio. In our test on 51 measured crystals, with r²SCAN's elastic constants, Slack's was typically off by a factor of 2.6, either way. The ground state's own program gives the stresses. Our own scripts fit the elastic constants to them, and apply the published formulas.", "caveats": ["Our PAW files hold the 4f electrons of Tm in the core, as those of a trivalent ion, so its 4f moments and levels are left out unless a method treats that shell by name."]}, "values": {"longitudinal_sound_speed_of_a_polycrystal_in_km/s": 3.11, "shear_sound_speed_of_a_polycrystal_in_km/s": 1.83, "Debye_mean_of_the_sound_speeds_in_km/s": 2.02, "highest_sound_speed_in_any_direction_in_km/s": 3.2, "lowest_sound_speed_in_any_direction_in_km/s": 1.79, "acoustic_impedance_of_a_polycrystal_in_MRayl": 28.8, "Debye_temperature_from_the_elastic_constants_in_K": 193, "least_lattice_thermal_conductivity_at_300_K_by_Cahill's_model_in_W/(m_K)": 0.38, "lattice_thermal_conductivity_at_300_K_by_Slack's_formula_in_W/(m_K)": null}, "structure": {"cell": {"a": 3.557, "c": 5.536}, "sites": [["Tm", "2c", "1/3", "2/3", 0.25]], "relaxed_in": "rVV10", "starting_structure": "a measured one from the Crystallography Open Database"}, "notes_on_the_results": {"notes": ["Sound, from the elastic constants by VASP's rVV10: in a polycrystal 3.11 km/s lengthwise and 1.83 in shear, from a bulk modulus of 48.2 GPa, a shear modulus of 30.9 GPa and a density of 9.25 g/cm³. Its acoustic impedance is 28.8 MRayl.", "The three waves' speeds in km/s are 3.12, 1.81 and 1.79 along a; 3.20, 1.79 and 1.79 along c. Over all directions they range from 1.79 to 3.20.", "Debye temperature: 193 K, from a mean speed of 2.02 km/s, which is over the single crystal's directions and weights the slowest waves most.", "Cahill's model gives 0.38 W/(m K) at 300 K for the conductivity that its lattice would have as a glass, which is roughly the least that it could have.", "In rVV10 it is a metal, whose electrons carry and scatter heat, so Slack's estimate is left out."]}, "run_times": {"this_calculation": ["The learned potential PET-OMat, finite-difference Hessian to precondition DFT's relaxation, 4 runs (2 atoms): 1 to 13 s each on 4 vCPUs (AMD EPYC), summing to 28 s.", "VASP, rVV10 relaxation in a fixed cell for the elastic constants, 4 runs (2 atoms, 7,935 k-points): from 56 s (1 step) to 6.7 min (3 steps) on 16 vCPUs, summing to 13 min.", "Together these used 3.5 vCPU-hours."]}}